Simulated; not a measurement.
{"formula": "WCr5", "space_group": "Cmmm", "property": "plasma frequency and Fermi velocity", "method": {"name": "r²SCAN", "program": "The DFT code and BoltzTraP2 26.3.1", "known_error": "In our tests on 28 metals, its plasma frequencies missed the measured ones by 13% in the median and were mostly too high, most of all in the magnets Fe and FeSn, at 1.7 and 2.6 times the measured."}, "notes": ["BoltzTraP2 interpolated the bands from 432 irreducible k-points. The sums over the Fermi surface are at 300 K, without spin–orbit coupling. The plasma frequency is Drude's, unscreened. All electrons are taken to have one mean free path λ, which isn't calculated. Correlations that make electrons heavier are left out.", "These are the figures of the magnetic order that is given, and can change much with that order.", "The remaining notes are on the crystal's structure and ground state.", "r²SCAN puts the magnetic metals Cr, Fe and Co too low in energy beside many of their compounds, so one that has been made can seem unstable, most of all where that element is among its competing phases.", "The magnetic orders were compared without spin–orbit coupling, which is strong on W, and can change which is lowest.", "r²SCAN can give a metal moments that are too large, or that the real one lacks, and can choose the wrong order."], "values": {"plasma_frequency_eV": 3.2, "rms_fermi_velocity_1e5_m_per_s": 5.42, "resistivity_times_mean_free_path_1e-16_ohm_m2": 27.4, "lowest_plasma_frequency_eV": 2.79, "highest_plasma_frequency_eV": 3.45, "resistivity_times_mean_free_path_along_best_axis_1e-16_ohm_m2": 23.4, "resistivity_times_mean_free_path_along_worst_axis_1e-16_ohm_m2": 37.5, "spin_polarisation_of_current_percent": 12}, "structure": {"cell": {"a": 4.21, "b": 12.658, "c": 2.984}, "sites": [["W", "2a", 0, 0, 0], ["Cr", "2c", 0.5, 0, 0.5], ["Cr", "4i", 0, 0.3313, 0], ["Cr", "4j", 0, 0.1676, 0.5]], "relaxed_in": "r²SCAN", "starting_structure": "a calculated one from the Alexandria database"}, "ground_state": {"method": "r²SCAN", "program": "dft", "energy_above_hull_meV_per_atom": 101, "magnetic_order": "ferrimagnetic"}, "notes_on_the_results": {"notes": ["The plasma frequency is 3.45 eV along c, 3.33 along a and 2.79 along b, with a root mean square of 3.20.", "The resistivity times λ is 23.4 × 10⁻¹⁶ Ω m² along c, 24.9 along a and 37.5 along b, with a harmonic mean of 27.4.", "The mean plasma frequency is 2.40 eV for the majority spin and 2.13 eV for the minority spin, which add in squares. In these sums the two spins have 0.08 and 0.09 states per eV and atom, with root-mean-square velocities of 5.90 and 4.95 × 10⁵ m/s. With one relaxation time, the current's spin polarisation is 12%, in favour of the majority spin."]}, "run_times": {"this_property": ["r²SCAN single point with band energies, 3 runs (6 atoms, 1,080 k-points, spin-polarised): from 12 s (bands at 161 k-points) to 12 s (bands at 320 k-points) on 16 vCPUs (AMD EPYC), summing to 36 s.", "BoltzTraP2, band interpolation and Boltzmann transport, 2 runs (6 atoms): 8 s (10 bands, 161 irreducible k-points) and 9 s (12 bands, 432 irreducible k-points) on 4 vCPUs (AMD EPYC).", "Together these used 11 vCPU-minutes."]}}